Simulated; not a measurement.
{"formula": "Ag2ZnFeO4", "space_group": "P2/m", "property": "relaxed structure and formation energy", "method": {"name": "r²SCAN+U (U = 2.5 eV on Fe)", "program": "dft", "known_error": "On oxides and halides with a U in our tests, it missed measured formation enthalpies by 0.03 eV per atom and volumes by 1% on average. Its competing phases and elements may have used any of our builds. Put on one zero, their energies agreed within 0.13 meV per atom in nine of ten, but about one magnetic run in fifty ended in another state."}, "notes": ["A learned potential took the relaxation's first steps, and DFT finished it. No distortion of lower symmetry was looked for, except any that an order of spins or orbitals brings, so the crystal may be unstable against one.", "The hull is built from a list of measured and predicted phases of these elements, in the same method. Most of those were relaxed by a learned potential and then loosely by DFT, which in a few left the potential's cell as it was.", "The energies of the metals with a U, and of O₂, F₂ and Cl₂, each have a shift that is fitted to measured formation enthalpies.", "The states at the Fermi level are averaged over about 0.1 eV.", "A label such as Ag1 counts that element's sites, in the structure's order.", "The formation energy is relative to fcc Ag, hcp Zn, Fe's fitted energy and O₂'s fitted energy.", "Our list of phases has no other structure of this formula, so none was compared.", "r²SCAN+U can choose the wrong magnetic order, or give one to a crystal that really has none."], "caution": "Some of these results are doubtful; see the notes after them.", "structure": {"cell": {"a": 5.25, "b": 3.038, "c": 6.436, "beta": 106.89}, "sites": [["Ag", "1a", 0, 0, 0], ["Ag", "1e", 0.5, 0.5, 0], ["Zn", "1f", 0, 0.5, 0.5], ["Fe", "1g", 0.5, 0, 0.5], ["O", "2m", 0.1283, 0, 0.334], ["O", "2n", 0.4047, 0.5, 0.6698]], "relaxed_in": "r²SCAN+U (U = 2.5 eV on Fe)", "before_relaxation": {"source": "a calculated one, made by putting other elements into a structure from the Materials Project or the Crystallography Open Database and relaxing it with the learned potential PET-OMat", "space_group": "P2/m", "cell": {"a": 5.368, "b": 3.087, "c": 6.444, "beta": 106.41}, "sites": [["Ag", "1a", 0, 0, 0], ["Ag", "1e", 0.5, 0.5, 0], ["Zn", "1f", 0, 0.5, 0.5], ["Fe", "1g", 0.5, 0, 0.5], ["O", "2m", 0.1213, 0, 0.3323], ["O", "2n", 0.4028, 0.5, 0.6691]]}}, "values": {"formation_energy_eV_per_atom": -1.022, "energy_above_hull_meV_per_atom": 48, "band_gap_eV": 0.0, "states_at_fermi_level_per_eV_per_atom": 0.46, "unenhanced_sommerfeld_coefficient_mJ_per_K2_per_mol_of_atoms": 1.08, "density_g_per_cm3": 6.78, "volume_Å3_per_atom": 12.28, "magnetic_order": "ferromagnetic", "kind_of_order_is_decided_in_this_method": false, "net_moment_μB_per_formula_unit": 4.12, "dimensions_of_bonding": 3, "is_polar": false, "nearest_neighbours_Å": {"Fe–O": 1.93, "Ag–O": 2.04, "Zn–O": 2.08}, "neighbours": {"Ag1": "2 O at 2.06 Å (180° apart) and 6 Ag (4 at 3.03 and 2 at 3.04 Å)", "Ag2": "2 O at 2.04 Å (180° apart) and 6 Ag (4 at 3.03 and 2 at 3.04 Å)", "Zn": "6 O (4 at 2.08 and 2 at 2.09 Å) [ZnO₆ octahedron, angles 81 to 99°]", "Fe": "6 O (2 at 1.93 and 4 at 2.02 Å) [FeO₆ octahedron, angles 82 to 98°]", "O1": "1 Fe at 1.93 Å, 1 Ag at 2.06 Å and 2 Zn at 2.08 Å", "O2": "2 Fe at 2.02 Å, 1 Ag at 2.04 Å and 1 Zn at 2.09 Å"}, "shortest_distances_of_other_pairs_Å": {"Zn–Fe": 3.03, "Zn–Zn": 3.04, "Fe–Fe": 3.04, "Ag–Zn": 3.51, "Ag–Fe": 3.51}, "lowest_mixture_of_other_formulas": [{"formula": "AgFeO2", "space_group": "R-3m", "share_of_atoms": 0.5, "formation_energy_eV_per_atom": -1.168, "structure_is_from": "the Materials Project"}, {"formula": "AgO", "space_group": "P2_1/c", "share_of_atoms": 0.25, "formation_energy_eV_per_atom": -0.23, "structure_is_from": "the Materials Project"}, {"formula": "ZnO", "space_group": "P6_3mc", "share_of_atoms": 0.25, "formation_energy_eV_per_atom": -1.71, "structure_is_from": "the Materials Project"}], "energy_above_that_mixture_meV_per_atom": 48}, "notes_on_the_results": {"notes": ["Through its 6 O, Zn shares edges with 2 Zn and 4 Fe. Through its 6 O, Fe shares edges with 4 Zn and 2 Fe. That count leaves out Ag.", "The magnetic order is undecided, since the lowest states are too close to rank with confidence.", "Occupations of the d shells' natural orbitals, out of 1 for each spin, with U = 2.5 eV on Fe: Fe, majority 1.00 × 2, 0.99, 0.97, 0.90 and minority 0.31, 0.29, 0.12, 0.10, 0.07.", "The electrons with a U may settle in several states, and this is the lowest that a search found in this cell.", "The crystal comes out as a metal with its U, which suits insulators: a U favours moments, and an order of charges or orbitals that would open a gap can be missed."]}, "run_times": {"relaxation_and_ground_state": ["r²SCAN+U single point, 25 runs: from 5 s (8 atoms, 48 k-points, spin-polarised, light settings) to 2.4 min (32 atoms, 48 k-points, spin-polarised, light settings) on 4 vCPUs, summing to 11 min.", "r²SCAN+U single point, 5 runs (spin-polarised): from 5 s (16 atoms, 96 k-points, light settings) to 25 s (8 atoms, 896 k-points) on 16 vCPUs, summing to 66 s.", "r²SCAN+U single point (16 atoms, 448 k-points, spin-polarised): 4 s on one H100 GPU.", "r²SCAN+U search for the lowest filling of the orbitals, 3 runs (8 atoms, spin-polarised, light settings): from 8 s (30 k-points) to 19 s (45 k-points) on 4 vCPUs (Intel Xeon), summing to 38 s.", "r²SCAN+U relaxation (8 atoms, 360 k-points, spin-polarised, 8 steps): 5 s on one H100 GPU.", "r²SCAN+U relaxation, 2 runs (spin-polarised, 7 steps): 39 s (8 atoms, 360 k-points) and 70 s (16 atoms, 180 k-points) on 4 vCPUs (Intel Xeon 6975P-C).", "r²SCAN+U relaxation (16 atoms, 180 k-points, spin-polarised, 7 steps): 29 s on 16 vCPUs (AMD EPYC).", "r²SCAN+U single point with band energies, 2 runs (8 atoms, 896 k-points, spin-polarised): 48 s (bands at 5 k-points) and 2.7 min (bands at 600 k-points) on 4 vCPUs.", "Together these used 93 vCPU-minutes and 9 s of an H100."]}}